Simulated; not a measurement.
{"step": "Al(C2H5)(CH3)* → Al(C2H5)* + CH3*", "face": "γ-TiAl(110)", "about": "Part of a network of reactions for the thermal atomic layer deposition of TiAl on itself. The slab was cut from the crystal at rev-vdW-DF2's lattice (a = 2.808, c = 4.064 Å), and is 8.4 Å thick, with its lowest 57% of atoms held and Al outermost. Its indices are those of the usual four-atom cell, whose a is √2 times that one. In rev-vdW-DF2 it had the lowest surface energy, by only 1 to 3%, of 8 endings of 5 low-index faces that aren't polar, each in its smallest cell, at chemical potentials midway between those of the film's equilibria with its two neighbouring solids. In rev-vdW-DF2's tests of this slab with Cl, CO and an adatom, a finer k-mesh than the energies' moved an energy of adsorption by up to 0.02 eV (1.3%), a wider cell (where the site was the same) by 0.02 eV (1.4%), and more held layers by 0.09 eV (6.0%), where the percentages are of those energies' mean size. The film is taken to be this form of the crystal, though it may grow in another, or be amorphous. The clean slab has no moment in rev-vdW-DF2, but r²SCAN+rVV10 has a magnetic state that is 5 meV an atom lower, which isn't used.", "method": "Plane-wave PAW DFT in our DFT code. rev-vdW-DF2 made the structures and vibrations, from starts that learned potentials proposed, and r²SCAN+rVV10, optB88-vdW and RPBE are single points on those structures. optB88-vdW is close kin to rev-vdW-DF2, so their agreement shows little, and RPBE has no dispersion, so it binds large fragments too weakly. A star marks what is adsorbed. Each fragment is alone in its cell on a clean face, where a film that grows is crowded and rough. Energies are electronic, with no zero-point energy unless they say so. The slab is Al48Ti36, with its lowest 48 atoms held, in a cell of 1.37 nm² by 27.5 Å, with a dipole correction. Its k-mesh is 2×2 shifted for structures and 3×3 for energies, which are extrapolated from a Gaussian smearing of 0.2 eV. Each energy had a search for lower electronic states. rev-vdW-DF2's also tested for a magnet, and the other methods have spin only where it found one. Wavenumbers are with the slab held still, so by the reduced mass the stretch of a bond to one of its atoms is too low, by up to about half where that atom is much the lighter. Reactants and products are each at their lowest found, and apart, from runs that aren't among those timed here. Atoms count as bonded within 1.22 times the sum of their covalent radii plus 0.1 Å, and hollows of different stacking aren't told apart.", "search": "The learned potential PET-MAD began 18 scans and 40 guesses with the bonds half made, and refined the lowest, which it also tried at 24 other places. Another learned potential climbed from 32 copies of the lowest tops. DFT tried 3 of the lowest paths, and a lower one may exist. Moves between sites and conformers are taken to be faster than the step. One calculator jumped between all these structures, which is the likely cause of any warning on its trajectory's energy.", "known_errors": ["Against 15 barriers of small molecules on Ru, Rh, Ir and NiAl, derived from measurements (three are those of functionals that match molecular beams, one of them RPBE), the mean absolute error was 0.41 eV (46% of the mean size) in rev-vdW-DF2, 0.50 (55%) in r²SCAN+rVV10, 0.35 (39%) in optB88-vdW and 0.16 (18%) in RPBE. On average rev-vdW-DF2 put the 7 from the gas 0.56 eV (77%) too low, the 5 splittings on the surface 0.29 eV (31%) too low and the 3 recombinations 0.28 eV (22%) too high. In rev-vdW-DF2, 29 differences between them of over 0.2 eV (0.87 on average) were 58% off, and 86% had the right sign. So rev-vdW-DF2 missed our pass mark (0.2 eV and 25%, with differences under 50% off and 85% right in sign). RPBE met it. Trends between faces are barely tested. No measured case had a halogen, a precursor or a large ligand, or was on Mo or a silicide.", "In all 26 whole reactions that were checked against tabulated enthalpies (of metal halides, carbonyls and RuO₄), all four methods put the way from the gaseous precursor to the film too far uphill, by a mean 1.6 to 1.9 eV a molecule (47% to 57% of the mean size). Their spread doesn't show this error, and how it's shared among the steps is unknown.", "A random 162 steps were searched again on PET-MAD alone, about three times as hard and from another seed. In rev-vdW-DF2 its top was over 0.1 eV lower (about 14% of a typical barrier) in 24, and that much higher in 11. Only 10 of the lower ones were converged saddles that lead to the products, and those were at most 0.5 eV lower.", "As a test of the program alone, VASP made r²SCAN+rVV10 single points on the same structures for 1099 steps of smaller fragments without spin. Its barriers differed from our DFT code's by a mean 0.004 eV (0.6% of their mean size), and by at most 0.03."], "outcome": "On the lowest proposed path DFT found no saddle, and its start relaxed straight to the products. The top is no stationary point: DFT relaxed it with its reacting coordinates held where PET-MAD's path was highest, and with springs on any other bond within the adsorbate that was about to part.", "rates": {"about": "By transition-state theory, at kT/h over the highest in free energy of the top and the two sides, with no tunnelling, diffusion or count of equivalent paths. Where two fragments meet, a constant is per site, and is to be multiplied by both coverages. The adsorbate's atoms vibrate harmonically on a rigid slab, with imaginary modes and those under 50 cm⁻¹ raised to that, which understates the entropy of what is loosely bound.", "°C": [200, 300, 400], "backward": {"rev-vdW-DF2_zero_point_change_to_the_top_eV": 0.01, "rev-vdW-DF2_prefactor_over_the_top_at_300_°C_per_s": "2.4e+11", "log10_rate_constant_per_s": {"rev-vdW-DF2": [11.1, 11.1, 11.1], "r²SCAN+rVV10": [11.3, 11.3, 11.3], "optB88-vdW": [10.9, 11.0, 11.0], "RPBE": [9.7, 10.0, 10.2], "range": [1.6, 1.3, 1.1], "range_without_RPBE": [0.4, 0.3, 0.3]}}}, "in_rev-vdW-DF2": {"apart": {"Al(C2H5)*": "Al to 4 Al and 1 Ti", "CH3*": "C to 1 Al"}, "along_the_path": {"top": {"eV_against_the_top_on_the_structures_mesh": 0.0, "parting_Al1–C9_Å": 2.71, "bonded": "Al to 4 Al and 1 Ti; C to 1 Al"}, "after": {"eV_against_the_top_on_the_structures_mesh": -0.08, "parting_Al1–C9_Å": 3.34, "bonded": "Al to 4 Al and 1 Ti; C to 1 Al"}}, "at_the_top": {"bonds_to_the_slab_Å": {"Al1–Ti(s)": [2.59], "Al1–Al(s)": [2.72, 2.85, 2.87, 2.95], "C9–Al(s)": [2.05]}, "own_bonds_Å": {"Al1–C2": 1.99, "C2–C5": 1.54}, "bader_charge_e": -0.78, "bader_charges_e": {"Al1": 0.69, "C2": -0.66, "C5": 0.03, "C9": -0.75}, "work_function_eV": {"clean": 4.29, "with_it": 4.21}, "d_band_centre_of_the_bonded_atoms_when_clean_eV": 1.13, "largest_move_of_a_slab_atom_Å": 0.35, "wavenumbers_cm-1": "13 35 57 93 104 138 172 195 210 246 285 423 561 579 615 631 898 931 974 1161 1165 1208 1362 1382 1397 1399 1436 1453 2900 2910 2910 2954 2963 2969 2977 2995", "structure_Å": "Al1 0.00 0.00 1.27; C2 0.63 -0.31 3.13; H3 1.13 -1.30 3.13; H4 -0.24 -0.41 3.81; C5 1.60 0.76 3.65; H6 1.93 0.55 4.68; H7 1.14 1.77 3.66; H8 2.50 0.83 3.03; C9 -2.08 1.38 2.33; H10 -2.93 2.06 2.51; H11 -1.21 1.85 2.82; H12 -2.32 0.44 2.86; Ti(s) 0.04 -0.09 -1.31; Al(s) -2.03 -1.51 -0.03; Al(s) 2.19 -1.47 -0.04; Al(s) -2.16 1.33 0.28; Al(s) 2.20 1.31 -0.02"}}, "notes": ["Al(C2H5)(CH3)* has no energy, as it relaxed to Al(CH3)* + C2H5*."], "run_times": ["a search for a fragment's poses with the learned potential PET-MAD (96 atoms): 2,101 s on 16 vCPUs (Intel Xeon).", "a search for a step's saddles with the learned potential PET-MAD (96 atoms): 855 s on 16 vCPUs (AMD EPYC).", "rev-vdW-DF2 search for a saddle and its ends in our DFT code, with the learned potential PET-MAD choosing the steps, 2 runs (96 atoms): 509 to 1,186 s each on 16 vCPUs (AMD EPYC).", "rev-vdW-DF2 relaxation of a slab in our DFT code (84 atoms): 24 s on 16 vCPUs (AMD EPYC).", "rev-vdW-DF2 single point on a slab in our DFT code, with a search for lower electronic states, 3 runs (84 to 96 atoms): 22 to 430 s each on 16 vCPUs (AMD EPYC).", "r²SCAN+rVV10 single point on a slab in our DFT code, with a search for lower electronic states, 2 runs (84 to 96 atoms): 122 to 153 s each on 16 vCPUs (AMD EPYC).", "optB88-vdW single point on a slab in our DFT code, with a search for lower electronic states, 2 runs (84 to 96 atoms): 37 to 50 s each on 16 vCPUs (AMD EPYC).", "RPBE single point on a slab in our DFT code, with a search for lower electronic states, 2 runs (84 to 96 atoms): 27 to 44 s each on 16 vCPUs (AMD EPYC).", "searches for saddles and their ends with a learned potential, and not DFT (96 atoms): 19 s on one shared H100.", "rev-vdW-DF2 force constants of an adsorbate by finite differences in our DFT code, 2 runs (96 atoms): 524 to 760 s each on 16 vCPUs (AMD EPYC, Intel Xeon)."]}